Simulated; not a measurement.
{"formula": "Zr3NiIr2ZnIn2", "space_group": "Amm2", "property": "Bader charges", "method": {"name": "r²SCAN, with Bader's analysis of the density", "program": "our DFT code", "known_error": "In our tests on over 100 crystals, our DFT code's and VASP's mean charges of an element differed by 0.01 e in the median, and by about 0.3 e at most, in perchlorates, where our DFT code's match a calculation with all the electrons."}, "notes": ["A Bader charge is not an oxidation state: in a salt it's usually smaller, and in an alloy it also counts how the atoms share the space.", "Our own script averages the atoms' charges, and gives any maximum of the density on a bond between two like atoms of a non-metal or metalloid to those atoms.", "Electrons between the atoms, as in an electride, count as an atom's unless the density has a maximum there.", "The values leave out spin–orbit coupling."], "values": {"mean_charges_e": {"Zr": 1.65, "Ni": -0.85, "Ir": -1.93, "Zn": -0.14, "In": -0.04}, "mean_basin_volumes_Å3": {"Zr": 13.9, "Ni": 15.7, "Ir": 24.6, "Zn": 14.7, "In": 19.6}}, "structure": {"cell": {"a": 3.347, "b": 12.825, "c": 7.479}, "sites": [["Zr", "2a", 0, 0, 0], ["Zr", "4d", 0, 0.1939, 0.3711], ["Ni", "2a", 0, 0, 0.5504], ["Ir", "4e", 0.5, 0.1666, 0.0813], ["Zn", "2b", 0.5, 0, 0.3132], ["In", "4e", 0.5, 0.1252, 0.7077]], "relaxed_in": "r²SCAN", "starting_structure": "a calculated one from the Open Quantum Materials Database"}, "ground_state": {"method": "r²SCAN", "program": "our DFT code", "energy_above_hull_meV_per_atom": 2, "magnetic_order": "none"}, "run_times": {"this_property": ["Our DFT code, r²SCAN single point with Bader charges (9 atoms, 576 k-points): 71 s on 4 vCPUs (AMD EPYC)."]}}